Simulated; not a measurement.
{"conductor": "Ru (hcp)", "grain_boundary": "asymmetric 77° boundary (9 -5 -4 -3)/(-3 8 -5 -7)", "guest": "O", "series": ["One O atom in each repeat of the asymmetric 77° boundary (9 -5 -4 -3)/(-3 8 -5 -7) of Ru (hcp)"], "method_of_the_energies": "Plane-wave PAW DFT in our DFT code, at 0 K, without vibrations or spin–orbit coupling. The periodic cell has 204 atoms, and two boundaries about 15 Å apart, which an inversion makes alike. r²SCAN relaxed its atoms (to 0.015 eV/Å, on a coarser mesh, and without the program's test for saddles) and its third vector. The energies are single points on a mesh of 24 k-points in the whole zone, in a single layer along the normal, with a Gaussian smearing of 0.15 eV extrapolated to none, and with the search for lower electronic states on. Those in PBEsol and RPBE are on r²SCAN's structures, scaled evenly to each method's own bulk volume. The plane waves fade out smoothly around 540 eV in r²SCAN, 510 eV in PBEsol and 510 eV in RPBE. The segregation energy is the cost of moving the guest to the boundary from the perfect crystal, so a negative one favours the boundary. In the perfect crystal the guest has the lowest of 3 forms that r²SCAN relaxed, in holes that a learned potential proposed or in an atom's place. That cell is fixed, and has 144 sites and 66 k-points. Any of the host's atoms that are gained or lost count at the bulk's energy. The clean boundary has the same cutoffs and k-points.", "method_of_the_resistance": "Landauer transmission at zero bias between two semi-infinite perfect crystals, from plane-wave PAW DFT in our DFT code, in r²SCAN, PBEsol and LAK (the meta-GGA of Lebeda, Aschebrock and Kümmel), all on one structure. The junction's potential comes from a slab of 306 atoms, with about 15 Å or more of each crystal, k-points that span 38 Å or more, a Gaussian smearing of 0.1 eV and no search for lower electronic states. Each crystal's potential comes from a bulk run of its own. The plane waves fade out smoothly around 540 eV in r²SCAN, 510 eV in PBEsol and 570 eV in LAK. The conductance per area, G, is averaged over the electrons' energies at 300 K, with the atoms at rest, and is summed over 62 inequivalent k-points in r²SCAN, on a fixed mesh of 12×10. With G₁ and G₂ the perfect crystals' ballistic conductances, the specific resistance is 1/G − (1/G₁ + 1/G₂)/2, a formula that takes the arriving electrons' directions to be randomised. 1 fΩ m² is 10⁻¹⁵ Ω m². The junction is one boundary of the periodic cell, cut midway to the next on each side, and not relaxed again. The program's second, refined self-consistent run was left out.", "structure_found_by": "The clean boundary is the lowest that r²SCAN relaxed after a search on learned potentials. The learned potential PET-MAD relaxed one O atom in each of 128 of the boundary's holes, which gave 116 unlike sites that lie within 4 Å of its plane and beside a disturbed atom. This series takes that potential's three lowest, and others spread evenly over its ranks. This one was number 47 from the lowest, and r²SCAN relaxed it, with no annealing. The guests repeat with the cell.", "tests": "For three lone O and C atoms at such boundaries in Ru and Cu, finer meshes at the boundary changed the segregation energy by at most 0.025 eV (2.5%). A finer sum over k-points, with 15 Å of each crystal in place of 11, changed the added resistance by at most 3% of itself. Thicker grains weren't tested with a guest. Without one, grains about 1.7 times as thick changed the resistance by 7% in MoSi2, by 4% in Cu and by under 2% in seven other conductors. On 15 ordered grain boundaries in 11 conductors, 25 Å of each crystal in the slab changed the resistance by at most 0.5%. As a second code, SIESTA with TBtrans repeated 21 of our smaller general boundaries and faults in PBEsol, on the same structures and by the same formula. Of those, 9 had guests, and all were drawn at random. Our DFT code's whole resistance differed from SIESTA's by a median 0.9%, and by at most 19%.", "lab_check": "We found no usable measurement of what a known amount of an impurity adds to a boundary's resistance. On elemental metals' clean boundaries this method missed its lab check, as in earlier studies, since real polycrystals resisted up to several times as much. These energies haven't been compared with measurements.", "geometry": {"chosen": "At random, from the boundaries with unlike planes on the two sides that fit a small periodic cell, are turned by over 15° and lie over 10° from a symmetric one. It stands for a general boundary, but isn't a draw from a real film's.", "lower grain": {"plane": "(9 -5 -4 -3)", "along_x": "[-1 -4 5 -3]"}, "upper grain": {"plane": "(-3 8 -5 -7)", "along_x": "[-4 -1 5 -3]"}, "disorientation_deg": 77, "that_smallest_equivalent_rotation's_axis_from_the_boundary's_normal_deg": 36, "largest_strain_of_either_grain_in_the_plane_percent": 0.14, "r²SCAN_lattice_constants_A": [2.704, 2.704, 4.262]}, "guests_per_nm2": 1.09, "segregation_energy_eV": {"r²SCAN": -1.03, "PBEsol": -1.06, "RPBE": -0.96}, "resistance": {"r²SCAN": {"specific_resistance_fOhm_m2": 0.791, "conductance_per_fOhm_m2": 0.7049, "perfect_crystal's_ballistic_conductance_per_fOhm_m2": {"lower grain": 1.53, "upper grain": 1.66}, "percent_of_channels_reflected": {"lower grain": 54.0, "upper grain": 57.4}, "percent_that_must_reflect_for_want_of_a_channel_at_the_same_wavevector_of_this_cell": {"lower grain": 1.0, "upper grain": 8.0}, "change_in_the_resistance_on_every_other_k_point_percent": -1.1}, "PBEsol": {"specific_resistance_fOhm_m2": 0.794, "conductance_per_fOhm_m2": 0.7019, "perfect_crystal's_ballistic_conductance_per_fOhm_m2": {"lower grain": 1.53, "upper grain": 1.65}, "percent_of_channels_reflected": {"lower grain": 54.0, "upper grain": 57.4}, "percent_that_must_reflect_for_want_of_a_channel_at_the_same_wavevector_of_this_cell": {"lower grain": 1.0, "upper grain": 8.0}, "change_in_the_resistance_on_every_other_k_point_percent": -1.0}, "LAK": {"specific_resistance_fOhm_m2": 0.8, "conductance_per_fOhm_m2": 0.7009, "perfect_crystal's_ballistic_conductance_per_fOhm_m2": {"lower grain": 1.53, "upper grain": 1.66}, "percent_of_channels_reflected": {"lower grain": 54.3, "upper grain": 57.8}, "percent_that_must_reflect_for_want_of_a_channel_at_the_same_wavevector_of_this_cell": {"lower grain": 1.0, "upper grain": 9.0}, "change_in_the_resistance_on_every_other_k_point_percent": -0.8}}, "its_range_across_methods_as_percent_of_their_mean": 1.1, "resistivity_that_one_such_boundary_across_a_line_every_10_nm_would_add_uOhm_cm": {"r²SCAN": 7.91, "PBEsol": 7.94, "LAK": 8.0}, "the_clean_boundary": {"r²SCAN_energy_J_m2": 1.85, "specific_resistance_fOhm_m2": {"r²SCAN": 0.704, "PBEsol": 0.706, "LAK": 0.713}}, "added_resistance": {"fOhm_m2": {"r²SCAN": 0.087, "PBEsol": 0.087, "LAK": 0.087}, "as_percent_of_the_clean": {"r²SCAN": 12.3, "PBEsol": 12.4, "LAK": 12.2}, "agreement": "Every method has the resistance rise.", "fOhm_m2_on_every_other_k_point": {"r²SCAN": 0.086, "PBEsol": 0.086, "LAK": 0.087}}, "the_boundary": {"about": "In r²SCAN, against the perfect crystal with as many atoms. An atom is disturbed if its dozen or so nearest neighbours lie, as a root mean square, over 0.26 Å from their places on either side. Those counts, the distances and the holes are of the host's atoms alone. A guest's neighbours reach to 1.25 times its shortest bond to another element, allowing for the atoms' sizes.", "guests": [{"height_over_the_boundary's_plane_A": -0.6, "neighbours_A": [["Ru", 1.93], ["Ru", 1.94], ["Ru", 2.0], ["Ru", 2.0]], "Voronoi_volume_A3": 10.3, "Bader_charge_e": -0.98}], "the_guest_in_the_bulk": {"sort": "an added atom", "neighbours_A": [["Ru", 1.88], ["Ru", 1.91], ["Ru", 1.91], ["Ru", 1.91]], "Voronoi_volume_A3": 9.9, "Bader_charge_e": -0.98}, "farthest_that_a_host_atom_moved_A": 0.33, "with_the_guests": {"repeat's_area_A2": 92.0, "excess_volume_A3_per_A2": 0.33, "disturbed_atoms_per_nm2": 33.7, "thickness_of_their_layer_A": 5.4, "change_in_pairs_within_3.24_A_per_nm2": {"Ru–Ru": -20.6}, "shortest_distances_A": {"Ru–Ru": {"here": 2.32, "in_the_bulk": 2.64}}, "roomiest_hole's_distance_to_its_atoms_A": {"here": 2.16, "in_the_bulk": 1.89}}, "clean": {"repeat's_area_A2": 92.0, "excess_volume_A3_per_A2": 0.25, "disturbed_atoms_per_nm2": 32.6, "thickness_of_their_layer_A": 5.1, "change_in_pairs_within_3.24_A_per_nm2": {"Ru–Ru": -18.5}, "shortest_distances_A": {"Ru–Ru": {"here": 2.28, "in_the_bulk": 2.64}}, "roomiest_hole's_distance_to_its_atoms_A": {"here": 2.13, "in_the_bulk": 1.89}}}, "structure": {"repeat_in_the_plane_A": [[8.3278, 0.0, 0.0], [-1.3171, 11.0508, 0.0]], "lower_crystal": {"fills_the_heights_below_A": 0.0, "vectors_A": [[8.3278, 0.0, 0.0], [-1.3171, 11.0508, 0.0], [3.945, -2.4985, 0.2934]], "atoms_A": [["Ru", 4.272, 11.716, -1.051], ["Ru", 3.614, 9.329, -0.122]]}, "atoms_between_A": [["Ru", 3.4, 1.719, 0.141], ["Ru", -0.766, 6.835, 0.153], ["Ru", 6.023, 10.276, 0.405], ["Ru", 3.174, 4.326, 0.476], ["Ru", 1.644, 7.782, 0.694], ["Ru", 7.122, 1.83, 0.768], ["Ru", 5.576, 5.269, 0.998], ["Ru", 1.417, 10.386, 1.051], ["Ru", 1.207, 2.767, 1.306], ["Ru", 5.369, 7.885, 1.324], ["Ru", 5.146, 0.276, 1.587], ["Ru", 0.993, 5.384, 1.64], ["Ru", -0.559, 8.837, 1.879], ["Ru", 4.937, 2.88, 1.949], ["Ru", 3.4, 6.337, 2.178], ["Ru", 0.551, 0.393, 2.244], ["Ru", 7.339, 3.812, 2.501], ["Ru", 3.168, 8.954, 2.528], ["Ru", 7.117, 6.458, 2.747], ["Ru", 2.968, 1.338, 2.814], ["Ru", 5.595, 9.894, 3.035], ["Ru", 2.734, 3.938, 3.092], ["Ru", 1.189, 7.406, 3.368], ["Ru", 6.679, 1.442, 3.412], ["Ru", 5.136, 4.871, 3.631], ["Ru", 0.984, 10.027, 3.692], ["Ru", 0.737, 2.349, 3.906], ["Ru", 4.955, 7.497, 3.942], ["Ru", 3.38, 10.974, 4.244], ["Ru", 0.581, 4.957, 4.288], ["Ru", -0.98, 8.48, 4.507], ["Ru", 4.557, 2.495, 4.699], ["Ru", 2.933, 6.111, 4.741], ["Ru", 0.164, 0.006, 4.91], ["Ru", 6.954, 3.429, 5.13], ["Ru", 2.693, 8.63, 5.166], ["Ru", 6.765, 6.004, 5.232], ["Ru", 2.595, 0.865, 5.521], ["Ru", 5.058, 9.532, 5.532], ["Ru", 2.228, 3.293, 5.63], ["Ru", 0.735, 7.003, 5.963], ["Ru", 6.319, 1.075, 6.061], ["O", 3.115, 4.868, 6.293], ["Ru", 0.509, 9.619, 6.323], ["Ru", 5.038, 4.634, 6.453], ["Ru", 4.333, 7.2, 6.616], ["Ru", 0.43, 1.932, 6.71], ["Ru", 0.113, 4.624, 7.005], ["Ru", 3.148, 10.579, 7.02], ["Ru", 4.439, 2.204, 7.548], ["Ru", 6.063, 9.026, 7.564], ["Ru", 6.636, 6.457, 7.571], ["Ru", 2.585, 4.07, 8.049], ["Ru", 2.06, 6.66, 8.06], ["Ru", -0.659, 10.862, 8.28], ["Ru", 0.03, 8.256, 8.338], ["Ru", 6.937, 1.521, 8.489], ["Ru", 6.359, 4.063, 8.571], ["Ru", 3.779, 8.442, 8.801], ["Ru", 4.397, 5.852, 8.854], ["Ru", 1.759, 10.132, 9.07], ["Ru", 2.392, 1.644, 9.076], ["Ru", 0.396, 3.331, 9.318], ["Ru", -0.173, 5.903, 9.485], ["Ru", 5.512, 10.263, 9.721], ["Ru", 6.15, 7.706, 9.781], ["Ru", 4.783, 0.933, 9.925], ["Ru", 4.162, 3.469, 9.986], ["Ru", 2.211, 5.253, 10.311], ["Ru", 1.563, 7.82, 10.344], ["Ru", 0.213, 1.052, 10.606], ["Ru", -0.438, 9.545, 10.615], ["Ru", 6.569, 2.779, 10.865], ["Ru", 5.93, 5.323, 10.913], ["Ru", 3.955, 7.098, 11.172], ["Ru", 3.284, 9.682, 11.2], ["Ru", 2.62, 0.351, 11.396], ["Ru", 1.971, 2.882, 11.449], ["Ru", 0.007, 4.634, 11.748], ["Ru", -0.641, 7.21, 11.815], ["Ru", 5.693, 8.971, 12.053], ["Ru", 6.349, 0.468, 12.081], ["Ru", 4.384, 2.198, 12.29], ["Ru", 3.729, 4.766, 12.378], ["Ru", 1.758, 6.51, 12.644], ["Ru", 1.103, 9.084, 12.683], ["Ru", -0.885, 10.831, 12.917], ["Ru", -0.212, 2.317, 12.96], ["Ru", 6.141, 4.056, 13.205], ["Ru", 5.479, 6.626, 13.259], ["Ru", 3.505, 8.377, 13.505], ["Ru", 2.847, 10.929, 13.533], ["Ru", 2.193, 1.626, 13.78], ["Ru", 1.538, 4.175, 13.837], ["Ru", -0.438, 5.923, 14.09], ["Ru", 7.229, 8.492, 14.144], ["Ru", 5.257, 10.231, 14.388], ["Ru", 5.912, 1.735, 14.422], ["Ru", 3.945, 3.477, 14.668], ["Ru", 3.289, 6.04, 14.724], ["Ru", 1.31, 7.792, 14.972], ["Ru", 0.652, 10.351, 15.016]], "upper_crystal": {"fills_the_heights_above_A": 15.137, "vectors_A": [[-8.3278, 0.0, 0.0], [1.3171, -11.0508, 0.0], [-2.6312, 4.303, 0.2932]], "atoms_A": [["Ru", 0.654, 10.345, 15.015], ["Ru", -0.877, 10.817, 12.913]]}}, "run_times": ["relaxations of the guest in the boundary's holes, on the learned potential PET-MAD (204 atoms): 318 s on 32 vCPUs (Intel Xeon).", "r²SCAN relaxation of the boundary with its guest, in our DFT code (204 atoms): 19 s on one H200.", "r²SCAN single points of the grains' perfect crystals, in our DFT code, 2 runs (2 atoms): 6 to 12 s each on one H200.", "r²SCAN relaxation of the clean boundary, in our DFT code (202 atoms): 14 s on one H200.", "relaxations of the guest in the perfect crystal's holes, on the learned potential PET-MAD (145 atoms): 95 s on 16 vCPUs (Intel Xeon).", "r²SCAN relaxation of the guest in the perfect crystal, in our DFT code, 3 runs (144 to 145 atoms): 184 to 344 s each on 16 vCPUs (AMD EPYC).", "r²SCAN single point of the perfect supercell, in our DFT code (144 atoms): 56 s on 16 vCPUs (AMD EPYC).", "r²SCAN single point of the guest in the perfect crystal, in our DFT code (145 atoms): 90 s on one H200.", "r²SCAN single point of the perfect supercell, in our DFT code (144 atoms): 72 s on one H200.", "PBEsol relaxation of the bulk, in our DFT code (2 atoms): 8 s on 16 vCPUs (AMD EPYC).", "PBEsol single point of the guest in the perfect crystal, in our DFT code (145 atoms): 56 s on one H200.", "PBEsol single point of the perfect supercell, in our DFT code (144 atoms): 40 s on one H200.", "RPBE relaxation of the bulk, in our DFT code (2 atoms): 9 s on 16 vCPUs (AMD EPYC).", "RPBE single point of the guest in the perfect crystal, in our DFT code (145 atoms): 57 s on one H200.", "RPBE single point of the perfect supercell, in our DFT code (144 atoms): 44 s on one H200.", "r²SCAN single point of the bicrystal with its guests, in our DFT code (204 atoms): 94 s on one H200.", "PBEsol single point of the bicrystal with its guests, in our DFT code (204 atoms): 45 s on one H200.", "PBEsol single points of the grains' perfect crystals, in our DFT code (2 atoms): 9 s on one H200.", "RPBE single point of the bicrystal with its guests, in our DFT code (204 atoms): 51 s on one H200.", "RPBE single points of the grains' perfect crystals, in our DFT code (2 atoms): 10 s on one H200.", "r²SCAN single point of the bicrystal, in our DFT code (202 atoms): 90 s on one H100.", "PBEsol single point of the bicrystal, in our DFT code (202 atoms): 56 s on one H200.", "RPBE single point of the bicrystal, in our DFT code (202 atoms): 45 s on one H200.", "r²SCAN transmission in our DFT code, 2 runs (305 to 306 atoms): 259 to 260 s each on one H200.", "PBEsol transmission in our DFT code, 2 runs (305 to 306 atoms): 231 s each on one H200.", "LAK transmission in our DFT code, 2 runs (305 to 306 atoms): 287 to 295 s each on one H200.", "r²SCAN relaxation of the boundary with its guests taken out again, in our DFT code (202 atoms): 20 s on one H200."]}